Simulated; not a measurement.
{"formula": "PdAu3Zn2", "space_group": "C2/m", "property": "Mössbauer parameters", "of": {"nucleus": "197Au"}, "method": {"name": "r²SCAN", "program": "dft", "known_error": "Those of linear gold(I) were 11 to 38% too small, and those of square-planar gold(III) up to 1.9 mm/s off, most of all where the measured one is near zero."}, "notes": ["Spin–orbit coupling is left out, which can move the gradients at and beside Au. In our tests it moved some heavy elements' by next to nothing, and Bi's in Bi₂Se₃ by over half."], "caution": "Some of these results are doubtful; see the notes after them.", "values": {"sites": {"Au1": {"isomer_shift_mm_per_s": null, "quadrupole_splitting_mm_per_s": 0.79, "Vzz_1e21_V_per_m2": 7.47, "asymmetry": 0.04, "Vzz_axis": "at 56° to its shortest bond (to Zn)"}, "Au2": {"isomer_shift_mm_per_s": null, "quadrupole_splitting_mm_per_s": 0.28, "Vzz_1e21_V_per_m2": 2.44, "asymmetry": 0.78, "Vzz_axis": "along a"}, "Au3": {"isomer_shift_mm_per_s": null, "quadrupole_splitting_mm_per_s": 2.0, "Vzz_1e21_V_per_m2": 18.0, "asymmetry": 0.52, "Vzz_axis": "at 51° to its shortest bond (to Zn)"}}}, "structure": {"cell": {"a": 14.513, "b": 4.096, "c": 6.636, "beta": 90.95}, "sites": [["Pd", "4i", 0.1521, 0, 0.2877], ["Au", "4i", 0.0644, 0, 0.8466], ["Au", "4i", 0.3153, 0, 0.013], ["Au", "4i", 0.3821, 0, 0.428], ["Zn", "4i", 0.2299, 0, 0.6581], ["Zn", "4i", 0.4592, 0, 0.7838]], "relaxed_in": "r²SCAN", "starting_structure": "a calculated one from the Alexandria database"}, "ground_state": {"method": "r²SCAN", "program": "dft", "energy_above_hull_meV_per_atom": 60, "magnetic_order": "none"}, "notes_on_the_results": {"notes": ["The parameters are for atoms at rest. Velocities are for the γ ray of 77.3 keV. The splitting has the sign of eQVzz, for the ground level's tabulated quadrupole moment Q of +547 mb (Stone, IAEA, INDC(NDS)-0833, 2021). A site's number counts its element's sites in the structure's order.", "At Au1 the isomer shift comes out as +1.47 mm/s.", "At Au1, a coarser mesh of k-points changes the quadrupole splitting by 0.04 mm/s.", "At Au2 the isomer shift comes out as +1.02 mm/s.", "At Au2, a coarser mesh of k-points changes the quadrupole splitting by 0.03 mm/s.", "At Au3 the isomer shift comes out as +1.92 mm/s.", "By Löwdin's projections in the DFT code, Au1's d orbitals hold 9.77 electrons, and dxy + dx²−y² − (dxz + dyz)/2 − dz² is −0.02, with z along the axis of Vzz; Au2's d orbitals hold 9.77 electrons, and dxy + dx²−y² − (dxz + dyz)/2 − dz² is 0.00, with z along the axis of Vzz; Au3's d orbitals hold 9.77 electrons, and dxy + dx²−y² − (dxz + dyz)/2 − dz² is −0.02, with z along the axis of Vzz. These counts move charge from anions to cations, so they compare only between sites with like neighbours, and to about 0.03 electron. A positive imbalance makes Vzz more positive, but uneven p orbitals, which aren't counted, often outweigh it.", "The isomer shift is against a source in Pt, from the density at the nucleus by a straight line that is fitted to the measured shifts of 12 sites. It misses those by nearly a fifth of their range, so the shift isn't given as a value."]}, "run_times": {"this_property": ["r²SCAN single point with electric field gradients (12 atoms, 1,024 k-points): 40 s on 16 vCPUs (Intel Xeon).", "r²SCAN single point with electric field gradients on a coarser k-mesh as a check (12 atoms, 480 k-points): 89 s on 4 vCPUs (Intel Xeon).", "r²SCAN single point (12 atoms, 480 k-points): 13 s on 16 vCPUs (AMD EPYC).", "Together these used 20 vCPU-minutes."]}}